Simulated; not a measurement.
{"formula": "Ge4SeS3", "space_group": "P-1", "property": "a calculation that gave no result", "of": {"calculation": "a search for hops in a learned potential", "settings": {"ion": "S", "by": "vacancy"}}, "method": {"name": "a search for hops in a learned potential, for the crystal as relaxed in r²SCAN+rVV10", "program": "UPET 0.3.1, and the DFT code"}, "notes": ["The remaining notes are on the crystal's structure and ground state.", "The gap in r²SCAN+rVV10 is typically 20 to 30% too narrow, by our tests."], "structure": {"cell": {"a": 5.772, "b": 5.772, "c": 11.264, "alpha": 101.97, "beta": 101.65, "gamma": 101.43}, "sites": [["Ge", "2i", 0.114, 0.2517, 0.117], ["Ge", "2i", 0.2436, 0.624, 0.6295], ["Ge", "2i", 0.2426, 0.8628, 0.3712], ["Ge", "2i", 0.3783, 0.2492, 0.8776], ["Se", "2i", 0.2989, 0.2984, 0.3498], ["S", "2i", 0.194, 0.2135, 0.6569], ["S", "2i", 0.2077, 0.6945, 0.1495], ["S", "2i", 0.2967, 0.8087, 0.8512]], "relaxed_in": "r²SCAN+rVV10", "starting_structure": "an ordered model of a disordered alloy, made by putting other elements into a structure from the Materials Project or the Crystallography Open Database and relaxing it with the learned potential PET-OMat"}, "ground_state": {"method": "r²SCAN+rVV10", "program": "dft", "energy_above_hull_meV_per_atom": 27, "magnetic_order": "none"}, "notes_on_the_results": {"notes": ["No barrier is given for S by vacancies, since the search in the learned potential failed to reach the saddle of a hop that may decide the barrier, and a second search, in PET-OMat, gave no sound path either. So DFT had no sound path to calculate. The search ran in the learned potential PET-MAD, in a supercell of 64 atoms that repeats every 11.5 Å, with the crystal's lattice held. The vacancy and its saddles were then relaxed again in a cell of 320 atoms (18.8 Å), whose energies are given. The potential has no notion of charge. The vacancy can rest in several forms. The lowest turned up only along one of the paths, and is at S1 (2 atoms of Ge have moved up to 1.4 Å). Another, which is 0.22 eV higher, is at S2. Another, which is 0.30 eV higher, is at S1. Another, which is 0.19 eV higher, is at S3. Another, which is 0.24 eV higher, is split, with one S between two empty sites, S2 and S3, that lie 3.63 Å apart (that S has 3 Ge at 2.40 to 2.57 Å, 1 more Ge at 3.45 Å and 2 Se at 3.45 to 3.94 Å, and 1 atom of Ge has moved 1.8 Å). Energies are counted from the vacancy's lowest form. The vacancy's lowest hops are one from S3 to S1, of 3.57 Å, with its saddle at 0.98 eV (1.20 in the smaller cell); one from S1 to the split form on S1/S3, in which 2 atoms move together, by 3.57 and 1.26 Å, at 0.98 eV (1.21 in the smaller cell); one from the split form on S2/S3 to S1, in which 2 atoms move together, by 3.57 and 0.80 Å, at 0.98 eV (1.22 in the smaller cell); one from S2 to S1, of 3.57 Å, at 0.99 eV (1.22 in the smaller cell); one from S2 to the split form on S1/S3, in which 2 atoms move together, by 3.57 and 2.34 Å, at 0.99 eV (1.22 in the smaller cell). Of 40 candidate hops, 21 were followed to a saddle, and 2 of those proved to be several hops in a row. As the potential relaxes them, without DFT, the hops that it followed to a saddle cross the crystal along b at 0.99 eV, which fails a check and may be far off. That figure doesn't count as a value. Halfway along, and roughly relaxed by the potential in the smaller cell, one hop whose saddle wasn't reached lies at 0.85 eV. The search broke down there, so that is no result. Its band had its highest image at 1.55 eV when given up, which is no result either. The search was then repeated with PET-OMat as the potential. As the potential relaxes them, without DFT, the hops that it followed to a saddle cross the crystal along b at 0.83 eV, which is at best an upper limit. That figure doesn't count as a value. Halfway along, and roughly relaxed by the potential in the smaller cell, 2 hops whose saddles weren't reached lie at 0.27 eV (though its saddle is probably over 0.33) and 0.62 eV. The search broke down there, so that is no result. One of their bands had its highest image at 1.71 eV when given up, which is no result either. Every barrier, place, length and energy here, but the perfect crystal's, comes from structures that the learned potential relaxed and DFT didn't. Fixed settings of the search for hops, unless a run says otherwise: BFGS relaxes the defect's forms to 0.015 eV/Å or for 150 steps, whichever comes first. A band starts with 5 to 9 images between its ends, and has springs of 1 eV/Å² and the improved tangent. FIRE moves it to 0.3 eV/Å or for 25 steps, and then, with its top image climbing and looser limits for the others, to 0.04 eV/Å or for 80 steps. A band that passes a resting place is split there. A top image that hasn't settled is then moved on its own, by BFGS. A hop is given up if its ends relax to other places, if over 0.12 eV/Å is left on its top image, or if an atom jumps over 2.2 Å between images. In a larger cell BFGS relaxes each form and saddle to 0.01 eV/Å or for 110 steps, with a saddle kept from moving along its band. Any band still running 120 minutes into the search is stopped, and so is any relaxation at 180 minutes. Within one search, any second potential only recalculates the energies, with no atom moved, and its figures aren't given here.", "In hindsight, the atoms don't move in step in the hops whose moves are 3.57 and 1.26 Å; and 3.57 and 0.80 Å; and 3.57 and 2.34 Å, though they're said to move together. At the top of each path, at least one of them has under a third of the fastest one's pace, for the length of its move."]}, "run_times": {"this_calculation": ["The learned potential PET-MAD, relaxations and nudged elastic bands for a vacancy's hops (63 atoms, at least 21 paths, minima and saddles relaxed again with 319 atoms): 63 min on 16 vCPUs (Intel Xeon).", "The learned potential PET-OMat, relaxations and nudged elastic bands for a vacancy's hops (63 atoms, at least 15 paths, minima and saddles relaxed again with 319 atoms): 20 min on 16 vCPUs (AMD EPYC).", "Together these used 22 vCPU-hours."]}}